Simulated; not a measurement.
{"formula": "PbCo2V2O8", "space_group": "I4_1cd", "property": "Bader charges", "method": {"name": "r²SCAN+U (U = 2.3 eV on Co and 1 eV on V), with Bader's analysis of the density", "program": "our DFT code", "known_error": "In our tests on over 100 crystals, our DFT code's and VASP's mean charges of an element differed by 0.01 e in the median, and by about 0.3 e at most, in perchlorates, where our DFT code's match a calculation with all the electrons."}, "notes": ["Sites are numbered by element in the order of the structure's list, and are given only where an element's atoms differ by 0.05 e or more.", "A Bader charge is not an oxidation state: in a salt it's usually smaller, and in an alloy it also counts how the atoms share the space.", "Our own script averages the atoms' charges, and gives any maximum of the density on a bond between two like atoms of a non-metal or metalloid to those atoms.", "The values leave out spin–orbit coupling.", "The remaining notes are on the crystal's structure and ground state.", "In our tests on oxides, the gap in r²SCAN with a U missed measured ones by 0.5 eV on average, and was about as often too wide as too narrow.", "r²SCAN+U can choose the wrong magnetic order, or give one to a crystal that really has none."], "structure": {"cell": {"a": 12.371, "c": 8.479}, "sites": [["Pb", "8a", 0, 0, 0], ["Co", "16b", 0.1678, 0.1718, 0.333], ["V", "16b", 0.0795, 0.2634, 0.9644], ["O", "16b", 0.0018, 0.1758, 0.3657], ["O", "16b", 0.0049, 0.3528, 0.5608], ["O", "16b", 0.1569, 0.1874, 0.0925], ["O", "16b", 0.1606, 0.3292, 0.8284]], "relaxed_in": "r²SCAN+U (U = 2.3 eV on Co and 1 eV on V)", "starting_structure": "a calculated one from the Materials Project"}, "values": {"mean_charges_e": {"Pb": 1.49, "Co": 1.47, "V": 2.27, "O": -1.12}, "charges_of_unlike_sites_e": {"O1": -1.08, "O2": -1.13, "O3": -1.14, "O4": -1.15}, "mean_basin_volumes_Å3": {"Pb": 21.4, "Co": 8.9, "V": 7.4, "O": 13.5}}, "ground_state": {"method": "r²SCAN+U", "program": "our DFT code", "energy_above_hull_meV_per_atom": 0, "magnetic_order": "antiferromagnetic"}, "run_times": {"this_property": ["Our DFT code, r²SCAN+U single point with Bader charges (52 atoms, 81 k-points, spin-polarised): 3.8 min on 16 vCPUs (Intel Xeon)."]}}